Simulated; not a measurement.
{"material": "amorphous La₁O₁.₂₉N₀.₁₄ on 4H-SiC", "family": "amorphous insulators on GaN and silicon carbide", "design": {"channel": "4H-SiC", "host": "La", "guest": "La", "share": 0.1, "nitrogen": 0.1}, "what": "one cell of amorphous La₁O₁.₂₉N₀.₁₄", "formula": "La37N5O48", "method": "Quenched from the melt with the learned potential PET-MAD, which also gave the vibrations, and relaxed with its cell in r²SCAN (our DFT code). The gap with vibrations is from one snapshot, so its difference from the gap at rest is noisy. A gap is at Γ. It passes over one filled level for every 20 anions, and up to as many empty ones that are spread over fewer than ten atoms. The optical permittivity is from r²SCAN in VASP.", "check_against_measurements": {"summary": "Barriers for holes were compared with 18 photoemission values from three groups, mostly of simple oxides on GaN. A change of insulator within one group's values was 0.63 eV off, against 1.03 eV for predicting no change, but among the metal oxides alone it was hardly better than predicting no change. Barriers for electrons failed the same check (1.6 eV off, no better than no change), and oxynitrides, the interface's own dipole and the other properties are unchecked.", "properties": {"barrier for holes": {"bar": "missed, with an error in a change of 0.63 eV, where 0.5 was allowed and predicting no change gives 1.03", "least_change_taken_as_resolved": "0.65 eV"}}, "failed": {"barrier for electrons": "an error in a change of 1.63 eV, against a bar of 0.50 and 1.60 for predicting no change"}}, "known_limit": "Against 12 measured cases on GaN and SiC, ten of this method's conduction edges were within about 0.8 eV, as often high as low. MgO's was about 3 eV too low, and that of an oxide of Al and Ti 1.5 eV too high. So a change in the barrier for electrons between insulators was no better than predicting none.", "caveats": ["By our own rule, a cell is partly crystallised if its cations' strongest Bragg peak is over half a perfect crystal's. Glassy ones have 0.15 to 0.4 of it, and some lie between.", "The hybrid's gaps of these glasses can miss those of real films by about 2 eV either way. Silica's is 9.9 eV against a measured 8.9 (Afanas'ev and Stesmans, 2000), and MgO's barriers on GaN are 2.3 eV for holes and 0.1 for electrons, against a measured 1.2 and 2.8 (Supardan and colleagues, 2019)."], "quench_ps": 13.8, "partly_crystallised": false, "density_g_cm3": 5.958, "optical_permittivity_zz": 4.449, "gap_ev": {"r2scan": 2.683, "hse06": 3.488, "dielectric_dependent_pbe0": 4.031, "dielectric_dependent_pbe0_with_vibrations": 3.857}, "cations": {"La": {"anions_around": 5.973, "median_bond_angstrom": 2.459}}, "largest_force_left_ev_angstrom": 0.031, "structure_from_learned_potential": {"lattice_angstrom": [[11.8, 0.0, 0.0], [0.0, 11.8, 0.0], [0.0, 0.0, 11.8]], "sites_fractional": [["La", 0.3977, 0.9613, 0.7335], ["La", 0.032, 0.8165, 0.145], ["La", 0.6929, 0.8583, 0.1475], ["O", 0.6551, 0.5566, 0.2791], ["O", 0.3521, 0.1244, 0.172], ["O", 0.3894, 0.6046, 0.1054], ["N", 0.2028, 0.3664, 0.1257], ["O", 0.1521, 0.6597, 0.2062], ["La", 0.6358, 0.6987, 0.6999], ["O", 0.4861, 0.3511, 0.2678], ["La", 0.278, 0.0364, 0.3702], ["O", 0.5832, 0.058, 0.7015], ["O", 0.1374, 0.9326, 0.9893], ["O", 0.8653, 0.302, 0.5246], ["La", 0.0636, 0.0708, 0.865], ["O", 0.5781, 0.1144, 0.3916], ["O", 0.7478, 0.8595, 0.6569], ["O", 0.1303, 0.5744, 0.8481], ["O", 0.8397, 0.0631, 0.8705], ["La", 0.0993, 0.6125, 0.406], ["O", 0.3352, 0.5735, 0.3912], ["O", 0.0004, 0.8125, 0.7232], ["La", 0.4948, 0.6968, 0.9687], ["La", 0.1141, 0.8798, 0.5667], ["La", 0.3364, 0.7378, 0.2517], ["O", 0.7309, 0.8639, 0.3575], ["O", 0.5262, 0.2847, 0.9977], ["La", 0.6074, 0.4333, 0.1323], ["O", 0.6336, 0.5369, 0.9691], ["La", 0.5248, 0.4154, 0.8322], ["N", 0.1725, 0.6745, 0.6006], ["La", 0.8408, 0.1306, 0.0847], ["N", 0.3951, 0.3428, 0.6755], ["La", 0.8329, 0.6145, 0.9884], ["O", 0.4688, 0.604, 0.7719], ["O", 0.3507, 0.817, 0.8961], ["La", 0.9967, 0.6119, 0.6896], ["O", 0.1895, 0.2151, 0.8554], ["O", 0.9948, 0.2198, 0.0042], ["La", 0.0099, 0.3507, 0.1689], ["O", 0.9734, 0.7597, 0.9623], ["La", 0.7483, 0.2351, 0.3814], ["O", 0.2298, 0.8992, 0.2111], ["O", 0.3646, 0.0865, 0.5814], ["N", 0.6577, 0.6077, 0.5292], ["La", 0.3645, 0.7106, 0.5463], ["La", 0.832, 0.1727, 0.6874], ["O", 0.8782, 0.3642, 0.7623], ["O", 0.085, 0.415, 0.3483], ["O", 0.8368, 0.7129, 0.1676], ["La", 0.2348, 0.2196, 0.6562], ["La", 0.3321, 0.9565, 0.0512], ["O", 0.6457, 0.2806, 0.748], ["La", 0.2098, 0.543, 0.04], ["La", 0.1542, 0.7868, 0.854], ["La", 0.5215, 0.2174, 0.5876], ["O", 0.9769, 0.4784, 0.0269], ["La", 0.537, 0.1601, 0.2046], ["O", 0.8836, 0.9599, 0.1671], ["O", 0.6411, 0.3561, 0.496], ["O", 0.7999, 0.0752, 0.5022], ["O", 0.9322, 0.1898, 0.2943], ["La", 0.6062, 0.126, 0.8875], ["La", 0.794, 0.674, 0.3778], ["La", 0.0416, 0.2463, 0.4607], ["N", 0.2899, 0.8497, 0.4478], ["La", 0.6384, 0.9484, 0.5226], ["O", 0.0232, 0.1505, 0.6809], ["La", 0.8373, 0.8598, 0.8269], ["La", 0.2868, 0.3777, 0.3069], ["O", 0.8173, 0.6348, 0.7793], ["O", 0.9894, 0.79, 0.3846], ["La", 0.3198, 0.257, 0.9973], ["O", 0.7251, 0.2746, 0.1784], ["O", 0.9227, 0.5698, 0.5083], ["O", 0.4192, 0.0747, 0.905], ["O", 0.3312, 0.4363, 0.9123], ["O", 0.0905, 0.0387, 0.4385], ["La", 0.7776, 0.4515, 0.6117], ["O", 0.1951, 0.9537, 0.7382], ["O", 0.6901, 0.7869, 0.9551], ["O", 0.6553, 0.0499, 0.0782], ["La", 0.2805, 0.5077, 0.7241], ["La", 0.9104, 0.976, 0.3658], ["La", 0.0364, 0.3663, 0.8585], ["O", 0.4803, 0.8343, 0.131], ["O", 0.2388, 0.2353, 0.4298], ["O", 0.5024, 0.8318, 0.6255], ["O", 0.1299, 0.3936, 0.6718], ["La", 0.5357, 0.5002, 0.4195]]}, "structure_after_r2scan": {"lattice_angstrom": [[11.982, 0.056, -0.011], [0.056, 12.236, -0.137], [-0.011, -0.137, 11.365]], "sites_fractional": [["La", 0.3964, 0.9633, 0.7238], ["La", 0.0282, 0.8122, 0.1485], ["La", 0.6905, 0.8639, 0.1467], ["O", 0.6648, 0.546, 0.2792], ["O", 0.3527, 0.118, 0.178], ["O", 0.3668, 0.6245, 0.0892], ["N", 0.2041, 0.3679, 0.131], ["O", 0.1463, 0.662, 0.2083], ["La", 0.6367, 0.6999, 0.706], ["O", 0.4865, 0.3535, 0.266], ["La", 0.2788, 0.0382, 0.3738], ["O", 0.5812, 0.0575, 0.699], ["O", 0.133, 0.9293, 0.9867], ["O", 0.8696, 0.3055, 0.5228], ["La", 0.068, 0.0711, 0.8589], ["O", 0.5841, 0.1178, 0.3899], ["O", 0.7484, 0.853, 0.6622], ["O", 0.127, 0.5629, 0.8416], ["O", 0.8447, 0.0623, 0.8686], ["La", 0.0984, 0.6057, 0.4077], ["O", 0.3356, 0.5745, 0.3968], ["O", 0.0004, 0.8275, 0.7259], ["La", 0.4897, 0.6979, 0.9659], ["La", 0.1158, 0.8739, 0.5547], ["La", 0.3302, 0.7407, 0.2533], ["O", 0.7296, 0.8639, 0.3591], ["O", 0.5223, 0.2855, 0.9963], ["La", 0.617, 0.4248, 0.1303], ["O", 0.6244, 0.5386, 0.9692], ["La", 0.5188, 0.4175, 0.828], ["N", 0.1714, 0.6759, 0.6036], ["La", 0.8446, 0.127, 0.0848], ["N", 0.3979, 0.342, 0.6618], ["La", 0.8305, 0.6125, 0.9909], ["O", 0.4611, 0.6011, 0.7608], ["O", 0.3527, 0.8235, 0.8864], ["La", 0.994, 0.6342, 0.7019], ["O", 0.1925, 0.212, 0.8573], ["O", 0.9935, 0.2192, 0.0022], ["La", 0.0149, 0.3459, 0.1705], ["O", 0.976, 0.7441, 0.9581], ["La", 0.7528, 0.2351, 0.3814], ["O", 0.232, 0.895, 0.2113], ["O", 0.3722, 0.0889, 0.5702], ["N", 0.6622, 0.6082, 0.5319], ["La", 0.3648, 0.7098, 0.5557], ["La", 0.8281, 0.1827, 0.6944], ["O", 0.8719, 0.3646, 0.7674], ["O", 0.0885, 0.4136, 0.3583], ["O", 0.833, 0.7144, 0.1691], ["La", 0.2481, 0.2188, 0.6556], ["La", 0.3327, 0.9564, 0.0512], ["O", 0.639, 0.2745, 0.7561], ["La", 0.1992, 0.5387, 0.0387], ["La", 0.1612, 0.7922, 0.8512], ["La", 0.529, 0.2167, 0.5829], ["O", 0.9751, 0.4732, 0.0324], ["La", 0.5348, 0.1634, 0.2044], ["O", 0.8813, 0.9564, 0.1639], ["O", 0.6463, 0.3595, 0.4999], ["O", 0.7981, 0.0793, 0.5091], ["O", 0.9295, 0.183, 0.2925], ["La", 0.5992, 0.1284, 0.8894], ["La", 0.7923, 0.6792, 0.3781], ["La", 0.0441, 0.2454, 0.4718], ["N", 0.295, 0.8513, 0.4595], ["La", 0.6412, 0.9479, 0.5281], ["O", 0.0183, 0.1669, 0.6873], ["La", 0.8391, 0.868, 0.8351], ["La", 0.2874, 0.3768, 0.3185], ["O", 0.8127, 0.6208, 0.7757], ["O", 0.9899, 0.7977, 0.3827], ["La", 0.3203, 0.2593, 0.0005], ["O", 0.7264, 0.2693, 0.1728], ["O", 0.9247, 0.5796, 0.5099], ["O", 0.4164, 0.076, 0.9046], ["O", 0.3268, 0.431, 0.9061], ["O", 0.0904, 0.0382, 0.4403], ["La", 0.7897, 0.4603, 0.6098], ["O", 0.1968, 0.9549, 0.7346], ["O", 0.693, 0.783, 0.9514], ["O", 0.656, 0.049, 0.0807], ["La", 0.2725, 0.5012, 0.7134], ["La", 0.9103, 0.9802, 0.3701], ["La", 0.0361, 0.3599, 0.8503], ["O", 0.4793, 0.8341, 0.1308], ["O", 0.2367, 0.2297, 0.4263], ["O", 0.5078, 0.8308, 0.6275], ["O", 0.1346, 0.3794, 0.6569], ["La", 0.5421, 0.4999, 0.4256]]}, "run_times": ["r²SCAN and HSE06 on the channel's crystal in our DFT code (8 atoms): 8 s on 16 vCPUs (Intel Xeon).", "melt, quench and vibrations of the glass with PET-MAD, 6 runs (90 atoms): 1,530 to 3,086 s each on 4 vCPUs (AMD EPYC).", "r²SCAN relaxation of the glass in our DFT code, 6 runs (90 atoms): 169 to 448 s each on 16 vCPUs (AMD EPYC, Intel Xeon).", "levels of the glass in our DFT code, once with HSE06 and twice with dielectric-dependent PBE0, 6 runs (90 atoms): 265 to 980 s each on 16 vCPUs (AMD EPYC, Intel Xeon).", "melt and quench of the insulator on the channel with PET-MAD, 10 runs (262 atoms): 1,226 to 5,669 s each on 16 vCPUs (AMD EPYC, Intel Xeon).", "r²SCAN relaxation of the stack in our DFT code, 10 runs (358 atoms): 245 to 482 s each on 16 vCPUs (AMD EPYC, Intel Xeon)."]}